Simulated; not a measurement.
{"film": "Rh", "face": "Rh(111)", "precursor": "Rh(C2H4)2Cp", "co_reactants": ["O3", "H2"], "abbreviations": {"CpH": "cyclopentadiene, C5H6", "Cp": "cyclopentadienyl, C5H5"}, "about": "A calculated cycle of thermal atomic layer deposition (ALD), in growth on one face of the film itself, so it says nothing of nucleation on another material. Its values are calculated, and use a measurement only where they say so. The precursor and the process may never have been tried, and volatility wasn't calculated. * marks an adsorbed species, (g) a gas and (s) a solid. Formulas show which atoms are joined, and no multiple bonds.", "caveat": "In rev-vdW-DF2's tests of this slab with Cl, CO and an adatom, a finer k-mesh than the energies' moved an energy of adsorption by up to 0.01 eV (0.6%), a wider cell (where the site was the same) by 0.04 eV (2.1%), and more held layers by 0.06 eV (3.0%), where the percentages are of those energies' mean size. The clean slab has no moment in rev-vdW-DF2, but r²SCAN+rVV10 has a magnetic state that is 3 meV an atom lower, which isn't used.", "series": ["Thermal ALD on Rh(111) with O3 and then H2, in which the metal's precursor changes", "Thermal ALD on Rh(111) from Rh(C2H4)2Cp, in which the co-reactant changes", "Thermal ALD from Rh(C2H4)2Cp and O3 and then H2, in which the film or its face changes"], "conditions": "Rh(C2H4)2Cp at 10 Pa for 2 s, then O3 at 100 Pa for 10 s, then H2 at 100 Pa for 10 s, each followed by 5 s in vacuum.", "method": {"slab": "The slab was cut from the crystal at rev-vdW-DF2's lattice (a = 3.811 Å), and is 6.6 Å thick, with its lowest 50% of atoms held.", "dft": "Plane-wave PAW DFT in our DFT code. Each adsorbed fragment and each step was calculated alone on a slab about 11 to 14 Å wide. Learned potentials proposed poses and paths, and rev-vdW-DF2 gave the structures and the adsorbates' harmonic vibrations. r²SCAN+rVV10, optB88-vdW and RPBE are single points on those. optB88-vdW is close kin to rev-vdW-DF2, so their agreement shows little. RPBE has no dispersion, and can leave a molecule unbound on those structures, which acts as a false barrier to its landing, so its kinetics means little for bulky precursors.", "network": "The steps were listed by rule: the loss of each ligand, the scissions of small fragments, chosen transfers of H and of ligands, and the ways to volatile products. A step outside that list may be faster. A metal complex or silane that any of our cycles doses is taken only in the pose in which it lands, even where a step makes it on the face. Some have a form that is lower by 0.2 to about 2 eV, so such a step can be far too slow. A larger ligand breaks down only by the one or two routes that a rough search with the learned potential PET-MAD found easiest, and takes H in one order. That choice matters: for one Ru precursor, adding other cycles' carbon fragments cut the growth 7 to 600 times, and the precursor's own deposition thousands of times.", "rates": "Harmonic transition-state theory, on the adsorbates' own modes less a saddle's lowest, with those under 50 cm⁻¹ raised to that, and ideal gases with their full entropy. There's no tunnelling, and equivalent paths count once. Diffusion and a molecule's landing in its adsorbed state are assumed to have no barrier. An atom joins or leaves a solid, with no barrier, as a bare adatom. On a flat face a lone one usually lies well above the solid, so the last ligand may leave more easily at a real step or island. A metal atom can also do so with one of the face's O, as at a kink, and in a further run with one halogen. Either can give etching, which may or may not be real. Where DFT's layers of a compound film's own elements, or of Al or Zn, gather into islands, atoms also pass straight between those and the solids, which can speed etching as well as growth, though a step's values are a lone adatom's. Other atoms first have to leave theirs.", "simulation": "Our own mean-field rate equations, with 15 sites a nm² and nothing fitted to measurements, ran from the clean face for up to 100 cycles. Residues can go on building up for thousands, so even a growth that isn't marked as still changing may later fall, or stop. By-products never return, one with a metal, Si or B but no C or H leaves no faster than its vapour pressure in that functional allows (where it isn't also a reactant, and the calculated solids and 100 Pa of O2 can make it up; RPBE's is often many powers of ten above the others', and can give false etching), and the face keeps its structure. In a cycle, residues stay on top and block the face, and a solid that their chemical potentials favour is only noted. The precursor was also run by itself, on the steps that all its cycles on this face share, and once more with its metal's carbides, nitrides, oxides and phosphides free to grow and one atomic layer of the film within reach. Any carbon of its own can also become graphite, with no barrier, in a third such run, and in no other. In those three its own O, and its N except on a nitride, are crowded as its other fragments are. No other solid has a surface of its own, so the model can miss the growth of an oxide that ends a real window. The cycles ended sooner only where they repeated exactly, or were very slow to integrate. Any others are marked as still changing if their deposit varied by over 5% plus 0.005 atoms a nm² in the last 30, unless they swing. A swing's mean can depend on the time steps. Bare foreign adatoms that are under 1e-20 a site name no solid, unless the face also holds islands of them, or bare carbon chains.", "crowding": "A fragment's binding weakens as in DFT's layers of it, or of one with the same two or more atoms other than H, and steeply beyond the densest, which a small cell can make too sharp for a large ligand. Any other, and NH3, is raised by the layer's spreading pressure times its van der Waals footprint, and if it's volatile by at most its binding. Any attraction in DFT's layers is left out, unless single atoms gather into islands. A gas with a calculated vapour pressure counts as volatile above 1e-4 Pa, a sharp switch that can itself start or stop the growth. Only this cycle's own layers lend their curves, so another cycle on this face may crowd the same fragment differently. A molecule that may lie on top of the layer takes almost no room, so one that evaporates slowly can pile up past a layer. A metal complex's saddle is raised as its reactants are, and any other by the mean of its two sides. There are no hydrogen bonds between unlike species, so NH3 and H2O are hindered too much. In 5678 of our rev-vdW-DF2 calculations of a fragment or a saddle in a layer of another, made after this rule was chosen, the mean rise was 0.52 eV, and 0.80 eV by this rule, whose mean error was 0.50 eV (77% of the rises' mean size). 40% of those layers were of O, CO, Cl or F, and 75% on pure metals. A full layer can jam, since a step's products need their whole size in it, which can give a false lack of growth. Growth can be very sensitive to those sizes: making one residue 7% smaller cut one cycle's a hundredfold, and giving fragments that differ only in H their own sizes, in place of one, moved some onsets by over 200 K, in several functionals alike. The model also assumes that H crowds only H, that bare metal atoms crowd only each other, that a co-reactant's own O, N, halogen, Si, B, Al or Zn species crowd only each other (but for O beside a halide or oxide precursor), and that all the rest crowd each other. In DFT's layers those groups do crowd each other. The assumption stands in for a real layer's defects and for reactions on top of it, so the groups' amounts can add up to more than a real face holds. One further run has a single group. Where a layer was calculated in two cells, and its lone fragment binds more strongly in the wider one than in the narrower, that gain is left out, as is any smaller repulsion."}, "checks_against_measurements": ["This model missed our pass mark against published processes (70% of each outcome right, and temperatures within 50 K, better than guessing their median and 75% in order). So did an earlier version, whose cases guided its changes. It ran at its own doses, on flat faces, and is fitted to no case, but wasn't built blind to any. Growth counted, self-limited or not, at any temperature that the paper tried, unless one foreign solid stayed favoured. The figures are rev-vdW-DF2's. Its new cases are too few for a pass. Of 6 processes that grew the metal, it grew it in 3, but all of those are just old cases with one more dose. In 6 that grew an oxide or a nitride, it grew no metal, but nothing else either. For 7 precursors, its temperatures of decomposition were a mean 219 K from the published ones (42% of the absolute temperature; +162 K with its sign), or 120 K (23%; +40 K) if their carbon can become graphite, against 85 K for guessing their median. Many of the published ones are only upper bounds, and one is disputed. On the old cases, which are no test of the changes, it grew the metal in 19 of the 24 that did (RPBE in 4, and rev-vdW-DF2 in 2 if every adsorbate crowds every other), and wrongly in 3 of the 11 that didn't. It was off by 78 K (16%; +58 K) in 18 lowest reported temperatures of growth, against 47 K for guessing, and by 267 K (50%; +255 K) in 8 of decomposition, or 126 K (24%; +37 K) with graphite, against 86 K. Temperatures outside 50 to 650 °C count as those ends, and without graphite 9 of the 15 precursors didn't decompose below 650 °C. Most of the processes that grew the metal burn the ligands of Ru, Rh or Ir, and none confirms the model's growth from a chloride, or of a silicide or an aluminide.", "Against the tabulated enthalpies of 26 whole reactions of 12 precursors (halides, carbonyls and RuO₄), for each molecule of precursor, the mean absolute error was 1.57 eV (47% of the mean size) in rev-vdW-DF2, 1.59 (47%) in r²SCAN+rVV10, 1.94 (57%) in optB88-vdW and 1.76 (52%) in RPBE. Every one was too far uphill in every method, so the methods' spread doesn't show this error. VASP repeated three of them in all but RPBE, and was a further 0.05 to 0.36 eV uphill (2% to 13% of the error). In rev-vdW-DF2, 93 differences between them of over 0.3 eV (5.1 on average) were 15% off, and 95% had the right sign. So rev-vdW-DF2 missed our pass mark (0.5 eV and 15%). For 3 that burn two precursors' ligands, the mean absolute error was 5.53 eV (8.9% of the mean size) in rev-vdW-DF2, 4.46 (7.1%) in r²SCAN+rVV10, 5.67 (9.1%) in optB88-vdW and 4.88 (7.8%) in RPBE. So rev-vdW-DF2 missed our pass mark (the same).", "Against 15 barriers of small molecules on Ru, Rh, Ir and NiAl, derived from measurements (three are those of functionals that match molecular beams, one of them RPBE), the mean absolute error was 0.41 eV (46% of the mean size) in rev-vdW-DF2, 0.50 (55%) in r²SCAN+rVV10, 0.35 (39%) in optB88-vdW and 0.16 (18%) in RPBE. On average rev-vdW-DF2 put the 7 from the gas 0.56 eV (77%) too low, the 5 splittings on the surface 0.29 eV (31%) too low and the 3 recombinations 0.28 eV (22%) too high. In rev-vdW-DF2, 29 differences between them of over 0.2 eV (0.87 on average) were 58% off, and 86% had the right sign. So rev-vdW-DF2 missed our pass mark (0.2 eV and 25%, with differences under 50% off and 85% right in sign). RPBE met it. Trends between faces are barely tested. No measured case had a halogen, a precursor or a large ligand, or was on Mo or a silicide.", "Against 9 binding energies of H, O and small molecules on Ru, Rh and Ir, derived from measurements, the mean absolute error was 0.33 eV (29% of the mean size) in rev-vdW-DF2, 0.49 (43%) in r²SCAN+rVV10, 0.33 (29%) in optB88-vdW and 0.29 (25%) in RPBE. In rev-vdW-DF2, all of them were too strong. RPBE's error is mostly that of NH₃ and two alkanes, which it binds too weakly or not at all. In rev-vdW-DF2, 7 differences between them of over 0.2 eV (0.61 on average) were 25% off, and 100% had the right sign. So rev-vdW-DF2 missed our pass mark (0.2 eV and 25%, with differences under 50% off and 85% right in sign). Trends between faces are barely tested. No measured case had a halogen, a precursor or a large ligand, or was on Mo or a compound."], "this_network": {"fragments": 80, "steps": {"with a saddle": 137, "with an estimated top": 5, "dropped, since a fragment of theirs falls apart by itself": 1, "left out for want of a value": 1}, "layers": 13, "left_out": ["CH2* + O* → CH* + OH*"]}, "how_steps_are_given": "Each functional's list is the reaction energy and the barrier (electronic, in eV), and log10 of the rate constant per second at 200, 300 and 400 °C. All are for the bare face, and count from reactants that lie apart, so crowding changes them. A rate is the constant times each reactant's coverage, and a landing's is for one site at its dose's pressure. The bonds and the prefactor are rev-vdW-DF2's, and the prefactor goes with the electronic barrier at 300 °C. The lists of fastest steps rank only scissions, chosen transfers and desorption, and not additions or most other reverse steps, which may be faster.", "cycle": {"simulation": "rev-vdW-DF2's at 250 °C", "outcome": "self-limited growth", "its last cycle's balance for each Rh atom, to two figures, without traces but with side reactions, which an endless supply of gas can make huge": "Rh(C2H4)2Cp(g) + 8.1e+06 O3(g) + 4.4 H2(g) → Rh(s) + 0.67 C2H4(g) + 7.7 CO2(g) + 1.2e+07 O2(g) + 9.6 H2O(g)", "route": "One closed route along that cycle's net flows, for one unit of Rh. Others run beside it, so its net reaction needn't be the balance. On balance this route takes up no H2.", "net": {"reaction": "Rh(C2H4)2Cp(g) + 49/2 O3(g) → Rh(s) + 9 CO2(g) + 49/2 O2(g) + 13/2 H2O(g)", "electronic energy, and free energy at 200, 300 and 400 °C with each gas at 1 bar, in eV": {"rev-vdW-DF2": [-84.12, -93.58, -95.66, -97.68], "r²SCAN+rVV10": [-95.67, -105.13, -107.2, -109.22], "optB88-vdW": [-85.36, -94.82, -96.89, -98.91], "RPBE": [-87.29, -96.75, -98.82, -100.84]}, "agreement": "The functionals agree on the sign at 300 °C, where they differ by up to 11.54 eV, or 12% of its mean size.", "by_other_methods": {"about": "Enthalpy at 298 K, partly from measurement. The gases and the solid's free atoms are in each method, in Gaussians, with rev-vdW-DF2's vibrations. The atoms condense by their elements' measured enthalpies of sublimation (CRC Handbook, 2000), and a compound forms from its elements in rev-vdW-DF2. It has no spin–orbit coupling, whose lowering of a heavy atom would put deposition further downhill. No rate or simulation uses it. Against the tabulated enthalpies of 12 reductions of gaseous halides and oxides by H₂, the mean absolute error was 0.46 eV (20% of the mean size) in ωB97M-V, 0.55 (23%) in ωB97M(2) and 0.35 (15%) in CCSD(T). So ωB97M-V missed our pass mark (0.5 eV and 15%). On the 26 reactions by which the slabs' methods were checked, the mean absolute error was 0.72 eV (21% of the mean size) in ωB97M-V, 0.85 (25%) in ωB97M(2) and 0.32 (9.4%) in CCSD(T). On the 3 that burn ligands, the mean absolute error was 1.68 eV (2.7% of the mean size) in ωB97M-V, 1.68 (2.7%) in ωB97M(2) and 0.32 (2.1%) in CCSD(T) (on the 1 that gave a value). No scored case had Rh or Ir.", "enthalpy_at_25_°C_eV": {"CCSD(T)": -93.27, "ωB97M-V": -100.94, "ωB97M(2)": -99.51}}}, "doses": [{"dose": "Rh(C2H4)2Cp", "sum": "Rh(C2H4)2Cp(g) → Rh(s) + CCHCHCHC* + CCHCHC* + 4 H2(g)", "steps": [{"step": "Rh(C2H4)2Cp(g) → Rh(C2H4)2(Cp)*", "rev-vdW-DF2": [-1.41, 0.0, 3.7, 3.7, 3.7], "r²SCAN+rVV10": [-1.77, 0.0, 3.7, 3.7, 3.7], "optB88-vdW": [-1.38, 0.0, 3.7, 3.7, 3.7], "RPBE": [0.27, 0.27, -3.8, -3.2, -2.7]}, {"step": "Rh(C2H4)2(Cp)* → Rh(C2H4)2* + (Cp)*", "note": "Its top isn't a converged saddle, but is held where a learned potential's was.", "rev-vdW-DF2": [-1.89, 0.54, 8.0, 8.9, 9.6], "r²SCAN+rVV10": [-2.1, 0.61, 7.2, 8.3, 9.0], "optB88-vdW": [-1.87, 0.51, 8.3, 9.2, 9.8], "RPBE": [-1.26, 0.46, 8.8, 9.6, 10.2], "log10_prefactor": 13.7}, {"step": "Rh(C2H4)2* → Rh(C2H4)* + C2H4*", "rev-vdW-DF2": [-0.11, 0.09, 11.3, 11.4, 11.5], "r²SCAN+rVV10": [-0.08, 0.11, 11.2, 11.4, 11.5], "optB88-vdW": [-0.11, 0.11, 11.2, 11.3, 11.4], "RPBE": [-0.23, 0.16, 10.7, 10.9, 11.1], "bonds_at_the_saddle": "Rh–C 2.60 Å", "log10_prefactor": 12.3}, {"step": "(Cp)* → CHCHCHCHCH*", "rev-vdW-DF2": [0.36, 1.14, 1.6, 3.6, 5.0], "r²SCAN+rVV10": [0.31, 1.17, 1.3, 3.3, 4.8], "optB88-vdW": [0.44, 1.2, 0.9, 3.0, 4.5], "RPBE": [0.47, 1.23, 0.6, 2.8, 4.3], "bonds_at_the_saddle": "C–C 1.99 Å", "log10_prefactor": 13.6}, {"step": "CHCHCHCHCH* → CHCHCHCHC* + H*", "rev-vdW-DF2": [-0.25, 0.33, 10.6, 11.1, 11.4], "r²SCAN+rVV10": [-0.31, 0.31, 10.8, 11.2, 11.5], "optB88-vdW": [-0.2, 0.38, 10.0, 10.6, 11.0], "RPBE": [-0.22, 0.37, 10.2, 10.7, 11.1], "bonds_at_the_saddle": "C–H 1.57 Å", "log10_prefactor": 13.9}, {"step": "CHCHCHCHC* → CCHCHCHC* + H*", "rev-vdW-DF2": [-0.23, 0.39, 10.6, 11.1, 11.6], "r²SCAN+rVV10": [-0.3, 0.35, 11.0, 11.5, 11.9], "optB88-vdW": [-0.21, 0.42, 10.2, 10.8, 11.3], "RPBE": [-0.27, 0.37, 10.8, 11.3, 11.7], "bonds_at_the_saddle": "C–H 1.50 Å", "log10_prefactor": 14.5}, {"step": "Rh(C2H4)* → Rh* + C2H4*", "rev-vdW-DF2": [0.35, 0.52, 6.8, 7.7, 8.4], "r²SCAN+rVV10": [0.32, 0.46, 7.4, 8.2, 8.8], "optB88-vdW": [0.35, 0.52, 6.7, 7.7, 8.3], "RPBE": [0.61, 0.83, 3.4, 4.9, 6.0], "bonds_at_the_saddle": "Rh–C 2.78 Å", "log10_prefactor": 12.3}, {"step": "C2H4* → CH2CH* + H*", "times": "2", "rev-vdW-DF2": [-0.07, 0.45, 9.0, 9.5, 9.9], "r²SCAN+rVV10": [-0.17, 0.44, 9.0, 9.6, 10.0], "optB88-vdW": [0.08, 0.56, 7.8, 8.6, 9.1], "RPBE": [0.13, 0.62, 7.2, 8.1, 8.7], "bonds_at_the_saddle": "C–H 1.61 Å", "log10_prefactor": 13.5}, {"step": "CH2CH* → C2H2* + H*", "times": "2", "rev-vdW-DF2": [-0.42, 0.22, 11.4, 11.7, 11.9], "r²SCAN+rVV10": [-0.46, 0.21, 11.4, 11.7, 11.9], "optB88-vdW": [-0.37, 0.27, 10.8, 11.2, 11.5], "RPBE": [-0.35, 0.28, 10.8, 11.1, 11.4], "bonds_at_the_saddle": "C–H 1.50 Å", "log10_prefactor": 13.6}, {"step": "C2H2* → 2 CH*", "rev-vdW-DF2": [-0.46, 0.68, 6.0, 7.1, 8.0], "r²SCAN+rVV10": [-0.57, 0.65, 6.3, 7.4, 8.2], "optB88-vdW": [-0.4, 0.73, 5.4, 6.7, 7.6], "RPBE": [-0.4, 0.72, 5.5, 6.8, 7.7], "bonds_at_the_saddle": "C–C 2.31 Å", "log10_prefactor": 13.1}, {"step": "C2H2* → CHC* + H*", "rev-vdW-DF2": [0.27, 0.97, 4.6, 6.2, 7.3], "r²SCAN+rVV10": [0.17, 0.93, 5.1, 6.6, 7.7], "optB88-vdW": [0.4, 1.09, 3.3, 5.1, 6.4], "RPBE": [0.39, 1.09, 3.3, 5.1, 6.4], "bonds_at_the_saddle": "C–H 1.61 Å", "log10_prefactor": 14.7}, {"step": "CHC* + CH* → CHCHC*", "rev-vdW-DF2": [0.07, 1.21, 0.1, 2.3, 3.9], "r²SCAN+rVV10": [0.16, 1.35, -1.4, 1.2, 2.9], "optB88-vdW": [0.0, 1.17, 0.5, 2.7, 4.2], "RPBE": [0.01, 1.19, 0.3, 2.5, 4.1], "bonds_at_the_saddle": "C–C 2.00 Å", "log10_prefactor": 13.0}, {"step": "CHCHC* + CH* → CHCHCHC*", "rev-vdW-DF2": [0.0, 0.92, 3.0, 4.7, 5.9], "r²SCAN+rVV10": [0.09, 1.05, 1.6, 3.6, 5.0], "optB88-vdW": [0.0, 0.94, 2.7, 4.5, 5.7], "RPBE": [0.01, 0.95, 2.7, 4.5, 5.7], "bonds_at_the_saddle": "C–C 1.94 Å", "log10_prefactor": 12.8}, {"step": "CHCHCHC* → CCHCHC* + H*", "rev-vdW-DF2": [-0.25, 0.33, 10.8, 11.2, 11.5], "r²SCAN+rVV10": [-0.31, 0.3, 11.0, 11.4, 11.7], "optB88-vdW": [-0.21, 0.38, 10.2, 10.7, 11.1], "RPBE": [-0.23, 0.36, 10.4, 10.9, 11.3], "bonds_at_the_saddle": "C–H 1.57 Å", "log10_prefactor": 14.1}, {"step": "2 H* → H2*, with no saddle by assumption", "times": "4", "note": "Many starts of H2* fell apart as they relaxed on the learned potential PET-MAD, so the simulation lets it split and rejoin with no saddle, beside any path that has one. DFT didn't test that.", "reaction_energy_eV": {"rev-vdW-DF2": 0.57, "r²SCAN+rVV10": 0.62, "optB88-vdW": 0.53, "RPBE": 0.53}}, {"step": "H2* → H2(g)", "times": "4", "rev-vdW-DF2": [0.47, 0.47, 9.4, 10.2, 10.7], "r²SCAN+rVV10": [0.65, 0.65, 7.4, 8.6, 9.3], "optB88-vdW": [0.39, 0.39, 10.3, 10.9, 11.3], "RPBE": [0.22, 0.22, 12.0, 12.3, 12.6], "log10_prefactor": 14.3}, {"step": "Rh* → Rh(s)", "reaction_energy_eV": {"rev-vdW-DF2": -1.55, "r²SCAN+rVV10": -1.62, "optB88-vdW": -1.47, "RPBE": -1.36}}]}, {"dose": "O3", "sum": "CCHCHCHC* + CCHCHC* + 49/2 O3(g) → 9 CO2(g) + 49/2 O2(g) + 5/2 H2O(g) + 4 O*", "steps": [{"step": "O3(g) → O2* + O*", "times": "49/2", "note": "No minimum was found for O3*, whose pieces stand for it.", "rev-vdW-DF2": [-5.22, 0.0, 5.1, 5.0, 5.0], "r²SCAN+rVV10": [-5.83, 0.0, 5.1, 5.0, 5.0], "optB88-vdW": [-5.32, 0.0, 5.1, 5.0, 5.0], "RPBE": [-4.15, 0.0, 5.1, 5.0, 5.0]}, {"step": "CCHCHCHC* + O* → CCHCHCHCO*", "rev-vdW-DF2": [0.28, 1.66, -4.6, -1.5, 0.6], "r²SCAN+rVV10": [0.32, 1.81, -6.2, -2.8, -0.5], "optB88-vdW": [0.32, 1.68, -4.8, -1.7, 0.5], "RPBE": [0.29, 1.7, -5.0, -1.9, 0.4], "bonds_at_the_saddle": "C–O 1.89 Å", "log10_prefactor": 13.1}, {"step": "CCHCHCHCO* → CHCHCHC* + CO*", "rev-vdW-DF2": [-0.66, 0.7, 6.7, 8.0, 8.8], "r²SCAN+rVV10": [-0.68, 0.77, 6.0, 7.3, 8.3], "optB88-vdW": [-0.6, 0.71, 6.6, 7.9, 8.8], "RPBE": [-0.77, 0.53, 8.6, 9.5, 10.1], "bonds_at_the_saddle": "C–C 1.82 Å", "log10_prefactor": 14.1}, {"step": "CHCHCHC* → CCHCHC* + H*", "values": "as above"}, {"step": "CCHCHC* + O* → CCHCHCO*", "times": "2", "rev-vdW-DF2": [0.0, 1.73, -4.7, -1.5, 0.8], "r²SCAN+rVV10": [0.07, 1.94, -6.9, -3.3, -0.8], "optB88-vdW": [-0.02, 1.65, -3.8, -0.8, 1.4], "RPBE": [-0.1, 1.61, -3.4, -0.4, 1.7], "bonds_at_the_saddle": "C–O 1.89 Å", "log10_prefactor": 13.8}, {"step": "CCHCHCO* → CHCHC* + CO*", "times": "2", "rev-vdW-DF2": [-0.43, 0.87, 4.9, 6.5, 7.6], "r²SCAN+rVV10": [-0.47, 0.92, 4.3, 6.0, 7.2], "optB88-vdW": [-0.42, 0.87, 4.9, 6.5, 7.6], "RPBE": [-0.56, 0.68, 6.9, 8.1, 9.0], "bonds_at_the_saddle": "C–C 1.80 Å", "log10_prefactor": 14.1}, {"step": "CHCHC* → CCHC* + H*", "times": "2", "rev-vdW-DF2": [0.23, 0.75, 6.4, 7.6, 8.4], "r²SCAN+rVV10": [0.19, 0.75, 6.4, 7.6, 8.4], "optB88-vdW": [0.32, 0.84, 5.5, 6.8, 7.8], "RPBE": [0.29, 0.81, 5.8, 7.1, 8.0], "bonds_at_the_saddle": "C–H 1.63 Å", "log10_prefactor": 14.2}, {"step": "CCHC* → CHC* + C*", "times": "2", "rev-vdW-DF2": [-0.02, 1.13, 2.1, 4.2, 5.6], "r²SCAN+rVV10": [-0.18, 1.13, 2.2, 4.2, 5.6], "optB88-vdW": [0.04, 1.13, 2.2, 4.2, 5.6], "RPBE": [0.07, 1.18, 1.6, 3.7, 5.2], "bonds_at_the_saddle": "C–C 2.15 Å", "log10_prefactor": 14.1}, {"step": "CHC* + O* → CHCO*", "times": "2", "rev-vdW-DF2": [-0.22, 1.61, -4.2, -1.2, 0.9], "r²SCAN+rVV10": [-0.03, 1.78, -6.0, -2.7, -0.3], "optB88-vdW": [-0.32, 1.57, -3.7, -0.8, 1.3], "RPBE": [-0.56, 1.57, -3.8, -0.9, 1.2], "bonds_at_the_saddle": "C–O 1.90 Å", "log10_prefactor": 13.0}, {"step": "CHCO* → CO* + CH*", "times": "2", "rev-vdW-DF2": [-1.19, 0.24, 11.0, 11.4, 11.7], "r²SCAN+rVV10": [-1.33, 0.2, 11.4, 11.8, 12.0], "optB88-vdW": [-1.13, 0.32, 10.1, 10.7, 11.0], "RPBE": [-1.11, 0.31, 10.2, 10.8, 11.1], "bonds_at_the_saddle": "C–C 1.59 Å", "log10_prefactor": 13.5}, {"step": "O2* → O2(g)", "times": "49/2", "rev-vdW-DF2": [1.7, 1.7, -1.0, 2.1, 4.2], "r²SCAN+rVV10": [1.71, 1.71, -1.1, 2.0, 4.1], "optB88-vdW": [1.73, 1.73, -1.3, 1.8, 3.9], "RPBE": [0.92, 0.92, 7.3, 8.9, 10.0], "log10_prefactor": 17.0}, {"step": "CH* + O* → HCO*", "times": "2", "rev-vdW-DF2": [0.4, 1.68, -4.6, -1.5, 0.7], "r²SCAN+rVV10": [0.52, 1.84, -6.3, -2.9, -0.4], "optB88-vdW": [0.36, 1.69, -4.6, -1.5, 0.7], "RPBE": [0.28, 1.66, -4.4, -1.3, 0.9], "bonds_at_the_saddle": "C–O 1.81 Å", "log10_prefactor": 13.3}, {"step": "HCO* → CO* + H*", "times": "2", "rev-vdW-DF2": [-1.08, 0.34, 10.3, 10.8, 11.2], "r²SCAN+rVV10": [-1.15, 0.31, 10.7, 11.2, 11.5], "optB88-vdW": [-1.01, 0.39, 9.8, 10.4, 10.9], "RPBE": [-1.15, 0.35, 10.2, 10.8, 11.2], "bonds_at_the_saddle": "C–H 1.19 Å", "log10_prefactor": 13.9}, {"step": "C* + O* → CO*", "times": "2", "rev-vdW-DF2": [-0.96, 1.84, -6.1, -2.7, -0.3], "r²SCAN+rVV10": [-0.79, 2.03, -8.2, -4.4, -1.8], "optB88-vdW": [-1.0, 1.84, -6.1, -2.7, -0.3], "RPBE": [-1.24, 1.8, -5.7, -2.4, 0.0], "bonds_at_the_saddle": "C–O 1.86 Å", "log10_prefactor": 13.5}, {"step": "CO* + O* → CO2*", "times": "9", "rev-vdW-DF2": [0.95, 1.43, -2.1, 0.6, 2.5], "r²SCAN+rVV10": [1.12, 1.54, -3.2, -0.3, 1.7], "optB88-vdW": [0.86, 1.39, -1.6, 1.0, 2.9], "RPBE": [0.38, 1.36, -1.2, 1.3, 3.1], "bonds_at_the_saddle": "O–C 1.78 Å", "log10_prefactor": 13.2}, {"step": "CO2* → CO2(g)", "times": "9", "rev-vdW-DF2": [0.17, 0.17, 12.3, 12.4, 12.5], "r²SCAN+rVV10": [0.27, 0.27, 11.3, 11.6, 11.8], "optB88-vdW": [0.23, 0.23, 11.7, 11.9, 12.1], "RPBE": [-0.11, 0.0, 13.0, 13.1, 13.1], "log10_prefactor": 14.0}, {"step": "H* + O* → OH*", "times": "5/2", "rev-vdW-DF2": [0.29, 1.29, 0.6, 2.9, 4.5], "r²SCAN+rVV10": [0.29, 1.4, -0.6, 1.9, 3.7], "optB88-vdW": [0.25, 1.3, 0.4, 2.8, 4.4], "RPBE": [0.3, 1.27, 0.8, 3.1, 4.7], "bonds_at_the_saddle": "O–H 1.36 Å", "log10_prefactor": 14.2}, {"step": "OH* + H* → H2O*", "times": "5/2", "rev-vdW-DF2": [0.03, 0.95, 4.0, 5.8, 7.0], "r²SCAN+rVV10": [0.17, 1.14, 2.0, 4.1, 5.5], "optB88-vdW": [-0.01, 0.94, 4.1, 5.8, 7.0], "RPBE": [-0.24, 0.77, 5.9, 7.3, 8.3], "bonds_at_the_saddle": "O–H 1.53 Å", "log10_prefactor": 14.1}, {"step": "H2O* → H2O(g)", "times": "5/2", "rev-vdW-DF2": [0.5, 0.5, 10.1, 10.8, 11.3], "r²SCAN+rVV10": [0.64, 0.64, 8.6, 9.6, 10.2], "optB88-vdW": [0.51, 0.51, 10.0, 10.7, 11.2], "RPBE": [0.08, 0.08, 13.0, 13.1, 13.1], "log10_prefactor": 15.2}]}, {"dose": "H2", "sum": "4 H2(g) + 4 O* → 4 H2O(g)", "steps": [{"step": "H2(g) → H2*", "times": "4", "rev-vdW-DF2": [-0.47, 0.0, 5.8, 5.7, 5.7], "r²SCAN+rVV10": [-0.65, 0.0, 5.8, 5.7, 5.7], "optB88-vdW": [-0.39, 0.0, 5.8, 5.7, 5.7], "RPBE": [-0.22, 0.0, 5.8, 5.7, 5.7]}, {"step": "H2* → 2 H*", "times": "4", "rev-vdW-DF2": [-0.57, 0.02, 13.0, 13.1, 13.1], "r²SCAN+rVV10": [-0.62, 0.01, 13.0, 13.1, 13.1], "optB88-vdW": [-0.53, 0.04, 13.0, 13.1, 13.1], "RPBE": [-0.53, 0.03, 13.0, 13.1, 13.1], "bonds_at_the_saddle": "H–H 1.17 Å", "log10_prefactor": 13.3}, {"step": "H* + O* → OH*", "times": "8", "values": "as above"}, {"step": "2 OH* → H2O* + O*", "times": "4", "rev-vdW-DF2": [-0.26, 0.11, 12.1, 12.2, 12.2], "r²SCAN+rVV10": [-0.11, 0.26, 10.5, 10.9, 11.1], "optB88-vdW": [-0.26, 0.11, 12.1, 12.2, 12.2], "RPBE": [-0.53, 0.0, 13.0, 13.1, 13.1], "bonds_at_the_saddle": "O–H 1.32 Å, H–O 1.14 Å", "log10_prefactor": 13.2}, {"step": "H2O* → H2O(g)", "times": "4", "values": "as above"}]}]}, "competing_reactions": {"fastest_steps_of_each_reactant_and_ligand": {"Rh(C2H4)2(Cp)*": [{"step": "Rh(C2H4)2(Cp)* + O* → Rh(C2H4)2* + cyclo[CH(O)CHCHCHCH]*", "note": "Its top isn't a converged saddle, but is held where a learned potential's was.", "rev-vdW-DF2": [-0.9, 0.63, 8.4, 9.2, 9.8], "r²SCAN+rVV10": [-1.0, 0.47, 10.1, 10.6, 11.0], "optB88-vdW": [-0.9, 0.81, 6.4, 7.6, 8.4], "RPBE": [-0.31, 1.56, -1.5, 1.0, 2.8], "log10_prefactor": 14.7}, {"step": "Rh(C2H4)2(Cp)* → Rh(C2H4)2* + (Cp)*", "values": "as above"}, {"step": "Rh(C2H4)2(Cp)* → Rh(cyclo[CCHCHCHCH])(C2H4)2* + H*", "rev-vdW-DF2": [-1.73, 0.59, 7.9, 8.8, 9.4], "r²SCAN+rVV10": [-1.95, 0.61, 7.6, 8.6, 9.3], "optB88-vdW": [-1.64, 0.6, 7.7, 8.7, 9.3], "RPBE": [-0.91, 0.58, 8.0, 8.9, 9.5], "bonds_at_the_saddle": "C–H 1.56 Å", "log10_prefactor": 13.9}, {"step": "Rh(C2H4)2(Cp)* → Rh(C2H4)2Cp(g)", "rev-vdW-DF2": [1.41, 1.41, 2.7, 5.2, 6.9], "r²SCAN+rVV10": [1.77, 1.77, -1.2, 2.0, 4.2], "optB88-vdW": [1.38, 1.38, 3.0, 5.5, 7.2], "RPBE": [-0.27, 0.0, 13.0, 13.1, 13.1], "log10_prefactor": 17.6}], "H2*": [{"step": "H2* → 2 H*", "values": "as above"}, {"step": "H2* → H2(g)", "values": "as above"}], "C2H4*": [{"step": "C2H4* → CH2CH* + H*", "values": "as above"}, {"step": "C2H4* → C2H4(g)", "rev-vdW-DF2": [1.26, 1.26, 3.3, 5.4, 6.9], "r²SCAN+rVV10": [1.49, 1.49, 0.7, 3.3, 5.1], "optB88-vdW": [1.23, 1.23, 3.6, 5.7, 7.2], "RPBE": [0.51, 0.51, 11.2, 12.0, 12.5], "log10_prefactor": 16.5}, {"step": "C2H4* → 2 CH2*", "rev-vdW-DF2": [0.23, 1.23, 0.4, 2.6, 4.1], "r²SCAN+rVV10": [0.11, 1.25, 0.2, 2.4, 3.9], "optB88-vdW": [0.42, 1.32, -0.6, 1.7, 3.4], "RPBE": [0.47, 1.39, -1.3, 1.1, 2.8], "bonds_at_the_saddle": "C–C 1.97 Å", "log10_prefactor": 13.4}], "(Cp)*": [{"step": "(Cp)* → cyclo[CCHCHCHCH]* + H*", "rev-vdW-DF2": [0.69, 1.13, 2.8, 4.7, 6.0], "r²SCAN+rVV10": [0.66, 1.16, 2.6, 4.5, 5.9], "optB88-vdW": [0.74, 1.19, 2.3, 4.2, 5.6], "RPBE": [0.74, 1.19, 2.3, 4.2, 5.6], "bonds_at_the_saddle": "C–H 1.71 Å", "log10_prefactor": 14.7}, {"step": "(Cp)* → CHCHCHCHCH*", "values": "as above"}, {"step": "(Cp)* + O* → cyclo[CCHCHCHCH]* + OH*", "rev-vdW-DF2": [0.98, 1.73, -3.6, -0.7, 1.5], "r²SCAN+rVV10": [0.95, 1.82, -4.6, -1.4, 0.8], "optB88-vdW": [1.0, 1.76, -4.0, -0.9, 1.2], "RPBE": [1.04, 1.77, -4.0, -1.0, 1.2], "bonds_at_the_saddle": "C–H 1.57 Å, H–O 1.13 Å", "log10_prefactor": 14.6}]}, "the_precursor_alone": {"about": "One dose and purge of the precursor on the clean face at 400 °C, in rev-vdW-DF2's simulation.", "gases_given_off_less_taken_up_per_nm2": {"H2(g)": 6.1, "C2H4(g)": 2.4, "Rh(C2H4)2Cp(g)": -2.3}, "left_on_each_nm2": {"CCHCHC*": 3.1, "CCHCHCHC*": 0.63, "C*": 0.25}, "one_of_its_routes": "Rh(C2H4)2Cp(g) → Rh(s) + CCHCHCHC* + 2 C2H4(g) + H2(g)", "steps": [{"step": "Rh(C2H4)2Cp(g) → Rh(C2H4)2(Cp)*", "values": "as above"}, {"step": "Rh(C2H4)2(Cp)* → Rh(cyclo[CCHCHCHCH])(C2H4)2* + H*", "values": "as above"}, {"step": "Rh(cyclo[CCHCHCHCH])(C2H4)2* → Rh(C2H4)2* + cyclo[CCHCHCHCH]*", "rev-vdW-DF2": [0.53, 0.53, 7.2, 8.2, 8.9], "r²SCAN+rVV10": [0.51, 0.61, 6.2, 7.4, 8.2], "optB88-vdW": [0.51, 0.51, 7.9, 8.8, 9.4], "RPBE": [0.4, 0.4, 8.7, 9.5, 10.0], "bonds_at_the_saddle": "Rh–C 2.85 Å", "log10_prefactor": 12.9}, {"step": "Rh(C2H4)2* → Rh(C2H4)* + C2H4*", "values": "as above"}, {"step": "cyclo[CCHCHCHCH]* → CHCHCHCHC*", "rev-vdW-DF2": [-0.57, 0.85, 4.3, 5.8, 6.9], "r²SCAN+rVV10": [-0.67, 0.87, 4.1, 5.6, 6.7], "optB88-vdW": [-0.51, 0.9, 3.8, 5.4, 6.5], "RPBE": [-0.5, 0.89, 3.9, 5.4, 6.6], "bonds_at_the_saddle": "C–C 1.98 Å", "log10_prefactor": 13.3}, {"step": "CHCHCHCHC* → CCHCHCHC* + H*", "values": "as above"}, {"step": "Rh(C2H4)* → Rh* + C2H4*", "values": "as above"}, {"step": "C2H4* → C2H4(g)", "times": "2", "values": "as above"}, {"step": "2 H* → H2*, with no saddle by assumption", "values": "as above"}, {"step": "H2* → H2(g)", "values": "as above"}, {"step": "Rh* → Rh(s)", "values": "as above"}]}, "by_thermodynamics": {"about": "Each reactant's most favourable overall reaction by itself or with the film, whatever its rate, among the calculated solids and this network's gases, by rev-vdW-DF2's free energy at 300 °C.", "Rh(C2H4)2Cp": {"reaction": "Rh(C2H4)2Cp(g) → Rh(s) + 23/4 C(s) + 13/4 CH4(g)", "electronic energy, and free energy at 200, 300 and 400 °C with each gas at 1 bar, in eV": {"rev-vdW-DF2": [-4.73, -6.01, -6.25, -6.48], "r²SCAN+rVV10": [-4.85, -6.12, -6.36, -6.59], "optB88-vdW": [-4.82, -6.1, -6.34, -6.57], "RPBE": [-3.99, -5.27, -5.51, -5.74]}, "agreement": "The functionals agree on the sign at 300 °C, where they differ by up to 0.85 eV, or 14% of its mean size."}, "O3": {"reaction": "3/2 Rh(s) + O3(g) → 3/2 RhO2(s)", "electronic energy, and free energy at 200, 300 and 400 °C with each gas at 1 bar, in eV": {"rev-vdW-DF2": [-5.55, -4.43, -4.21, -3.99], "r²SCAN+rVV10": [-6.35, -5.22, -5.01, -4.79], "optB88-vdW": [-5.94, -4.82, -4.6, -4.38], "RPBE": [-4.22, -3.1, -2.88, -2.67]}, "agreement": "The functionals agree on the sign at 300 °C, where they differ by up to 2.13 eV, or 51% of its mean size."}, "H2": "none"}, "decomposition_in_the_gas": {"method": "Single points in Gaussian bases in our DFT code, on PBE0-D3(BJ) structures, for the single steps that a search with the learned potential OrbMol-v2 found likeliest. Saddles have transition-state theory's rates, and bonds that break without one a ceiling, from rejoining at every collision. The rates are for 10 Pa of the vapour in 100 Pa of N2, and are forward ones alone, so less is lost where the products rejoin. Surfaces, chains and routes of several steps aren't counted, and can be far faster. Against 5 measured rates of silanes' and aluminium alkyls' eliminations at high pressure, the rates were off by a mean factor of 18.1 in ωB97M-V, 19.8 in PBE0-D3(BJ) and 86.0 in r²SCAN-D4. As free-energy barriers, in ωB97M-V, 8 differences between them of over 0.2 eV (0.68 on average) were 29% off, and 100% had the right sign. So ωB97M-V missed our pass mark (tenfold, with differences under 50% off and 85% right in sign). No transition metal's rate was checked, nor the slowing at low pressure. These rates aren't in the simulation.", "Rh(C2H4)2Cp": {"fastest_at_400_°C": "Rh(C2H4)2Cp → Rh(C2H4)Cp + C2H4", "log10 of a ceiling on the calculated channels' forward rate per second at 200, 300 and 400 °C": {"ωB97M-V": [0.8, 3.8, 5.6], "PBE0-D3(BJ)": [-0.7, 2.6, 4.8], "r²SCAN-D4": [-1.7, 1.7, 4.1], "ωB97M(2)": [-1.8, 1.7, 4.1], "CCSD(T)": [-0.9, 2.4, 4.7]}}, "O3": {"fastest_at_400_°C": "O3 → O2 + O", "log10 of a ceiling on the calculated channels' forward rate per second at 200, 300 and 400 °C": {"ωB97M-V": [0.5, 1.8, 2.7], "PBE0-D3(BJ)": [0.5, 1.8, 2.7], "r²SCAN-D4": [-1.4, 0.2, 1.4], "ωB97M(2)": [0.3, 1.6, 2.5], "CCSD(T)": [-1.6, 0.1, 1.3]}}, "H2": {"fastest_at_400_°C": "H2 → 2 H", "log10 of a ceiling on the calculated channels' forward rate per second at 200, 300 and 400 °C": {"ωB97M-V": [-39.8, -31.6, -25.8], "PBE0-D3(BJ)": [-38.0, -30.1, -24.5], "r²SCAN-D4": [-39.4, -31.3, -25.6], "ωB97M(2)": [-39.8, -31.6, -25.8], "CCSD(T)": [-40.2, -31.9, -26.1]}}}}, "simulated_growth": {"about": "Simulated every 25 °C. Growth is the metal's atoms a nm² in the last cycle, and counts from 0.15. It's unlimited, as in chemical vapour deposition, if it's over 30 or if a dose of the precursor by itself still deposits over a quarter as much after 200 to 1,900 s of it, on the shared steps, which lack any traps or routes that this cycle's add. That deposit may then still be changing, by tenfold or more. What one reactant deposits otherwise is named at about that share, and etching is a net loss of the metal. Such rates assume an endless supply of gas. Self-limited growth needn't be saturated, since the cycle may clear the residues that stop a reactant by itself. A window is where growth is self-limited, the metal's share of the deposit is within 9 at.% of the film's, the precursor doesn't go on depositing with its residues, and no foreign solid is named. One is named only if it's favoured at the end of every dose (in unlimited growth, of the precursor's), among the elements and the incomplete set of compounds, nearly all binary, that were calculated. The face also has to hold over one atom a nm² of each of its foreign elements, even if only in whole ligands, so a solid may be favoured within a window too. Of several, the one that gains most for each of its atoms is named, though another may be more stable. All four functionals put every checked deposition from a halide, a carbonyl or RuO4 too far uphill, by about half of its enthalpy's mean size, so a lack of growth, or etching, may be false even where they agree.", "doubt": "The precursor's carbon has no sink in the model's main runs, so any that stays shuts the face, and limits the growth by assumption. A lack of deposition by the precursor alone, or a window's upper end, is therefore no sign that it's stable. In the other limit, if its carbon can also become graphite with no barrier, which may be too easy, the precursor alone first goes on depositing at 350 °C in rev-vdW-DF2. Only bare C atoms and chains become graphite, so any other fragments can jam the face, and delay that by over 100 K.", "rev-vdW-DF2": {"outcomes": {"50 to 75 °C": "no growth of Rh", "100 to 650 °C": "self-limited growth"}, "°C": [100, 150, 200, 250, 300, 350, 400], "Rh in a cycle": [0.68, 1.7, 2.0, 2.1, 2.1, 2.1, 2.2], "Rh from the precursor alone, with no sink for its carbon": [0.012, 0, 0, 0, 0, 0.0053, 0], "Rh from the precursor alone, if its residues can form solids, and its carbon graphite, with no barrier": [0.028, 0, 0, 0, 0, 0.2, 3.4], "C left in broken ligands by its first dose": [7.7, 14, 15, 16, 16, 16, 16], "at_75_°C_where_the_cycles_give_no_growth": {"left_on_each_nm2": {"O*": 5.3, "CHCHC*": 2.6, "CH3CO*": 1.8, "H*": 1.2}, "most_limiting_step": "None was confirmed. Making CH3CO* → CO* + CH3* ten times faster both ways raises the growth a few cycles later from 0.045 to 0.14, the most of 53 tried that pile up no residue, but that gain fades. Over the last 20 of 200 more cycles the mean growth is 0.06 with that haste, and 0.044 without. No other step was followed so long."}}, "r²SCAN+rVV10": {"outcomes": {"50 °C": "no growth of Rh, with solid Rh2O3 favoured", "75 °C": "no growth of Rh", "100 to 650 °C": "self-limited growth"}, "°C": [100, 150, 200, 250, 300, 350, 400], "Rh in a cycle": [0.28, 1.7, 1.9, 2.0, 2.0, 2.0, 2.1], "Rh from the precursor alone, with no sink for its carbon": [0, 0.01, 0, 0, 0, 0, 0], "Rh from the precursor alone, if its residues can form solids, and its carbon graphite, with no barrier": [0, 0.0099, 0.0068, 0, 0, 0.01, 3.1], "C left in broken ligands by its first dose": [8.4, 13, 15, 16, 16, 16, 16], "at_75_°C_where_the_cycles_give_no_growth": {"left_on_each_nm2": {"H*": 13, "O*": 7.8, "CHCHC*": 4.9, "CH3CO*": 0.36}, "most_limiting_step": "The face is still slowly filling with C, of which the doses remove less than they bring."}}, "optB88-vdW": {"outcomes": {"50 to 75 °C": "no growth of Rh", "100 to 650 °C": "self-limited growth"}, "°C": [100, 150, 200, 250, 300, 350, 400], "Rh in a cycle": [0.3, 1.8, 2.0, 2.1, 2.2, 2.2, 2.4], "Rh from the precursor alone, with no sink for its carbon": [0, 0, 0, 0, 0, 0.0054, 0], "Rh from the precursor alone, if its residues can form solids, and its carbon graphite, with no barrier": [0.0055, 0, 0, 0, 0, 0.11, 3.2], "C left in broken ligands by its first dose": [5.1, 13, 15, 16, 16, 16, 16], "at_75_°C_where_the_cycles_give_no_growth": {"left_on_each_nm2": {"O*": 7.1, "CH3CO*": 2.5, "CHCHC*": 2.4, "CCHC*": 0.58}, "most_limiting_step": "CCHC* → CHC* + C*, in the dose and purge of O3. Its barrier on the bare face is 1.13 eV. Made ten times faster both ways, it raises the growth a few cycles later from 0.026 to 0.094, the most of 52 tried that pile up no residue. Over the last 20 of 200 more cycles the mean growth is 0.049 with that haste, and 0.026 without."}}, "RPBE": {"outcomes": {"50 to 425 °C": "no growth of Rh", "450 to 650 °C": "etching"}, "°C": [100, 150, 200, 250, 300, 350, 400], "Rh in a cycle": [0, 0, 0, 0, 0, -0.027, -0.13], "Rh from the precursor alone, with no sink for its carbon": [0, 0, 0, 0, 0, 0, 0], "Rh from the precursor alone, if its residues can form solids, and its carbon graphite, with no barrier": [0, 0, 0, 0, 0, 0, 0], "C left in broken ligands by its first dose": [0, 0, 0, 0, 0, 0, 0], "at_400_°C_where_the_cycles_give_no_growth": {"left_on_each_nm2": {}}}, "rev-vdW-DF2, if every adsorbate crowds every other": {"50 to 250 °C": "no growth of Rh, with solid RhO2 favoured", "275 °C": "no growth of Rh, with solid C favoured", "300 to 650 °C": "self-limited growth"}}, "one_simulated_cycle": {"about": "Cycle 3 of rev-vdW-DF2's simulation at 250 °C, on each nm². Only the largest amounts are given.", "doses": [{"dose": "Rh(C2H4)2Cp", "gases_given_off_less_taken_up": {"H2(g)": 6.2, "Rh(C2H4)2Cp(g)": -2.1, "C2H4(g)": 1.4}, "left_after_its_purge": {"CCHCHCHC*": 2.1, "CCHCHC*": 1.4}}, {"dose": "O3", "gases_given_off_less_taken_up": {"O2(g)": 25000000, "O3(g)": -17000000, "CO2(g)": 16, "H2O(g)": 4.0, "H2(g)": 0.51}, "left_after_its_purge": {"O*": 16}}, {"dose": "H2", "gases_given_off_less_taken_up": {"H2(g)": -16, "H2O(g)": 16}, "left_after_its_purge": {}}]}, "simulated_window_up_to_400_°C": {"rev-vdW-DF2": "100 to 400 °C", "r²SCAN+rVV10": "100 to 400 °C", "optB88-vdW": "100 to 400 °C", "RPBE": "none", "agreement": "The functionals disagree on whether there is one.", "rev-vdW-DF2, if every adsorbate crowds every other": "300 to 400 °C", "rev-vdW-DF2, if the steps whose tops weren't found have no barrier": "100 to 400 °C", "what the precursor's own deposition leaves of each window if its carbon can also become graphite with no barrier": {"rev-vdW-DF2": "100 to 350 °C", "r²SCAN+rVV10": "100 to 375 °C", "optB88-vdW": "100 to 350 °C"}, "caveat": "Within rev-vdW-DF2's window, a long dose of the precursor by itself favours solid C. It might go on decomposing on that solid, which the model can't show, so a real window may end far lower.", "solids_within_a_cycle": "At 250 °C rev-vdW-DF2 favours solid C after Rh(C2H4)2Cp, by 0.81 eV an atom; and RhO2 after O3, by 1.24 eV an atom. The model keeps such atoms on top, for another dose to remove, so a real film may be less pure, or that solid."}}